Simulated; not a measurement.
{"step": "CH3C* → CH2C* + H*", "face": "TiSi(210)", "about": "Part of a network of reactions for the thermal atomic layer deposition of TiSi on itself. The slab was cut from the crystal at rev-vdW-DF2's lattice (a = 6.520, b = 3.632, c = 4.994 Å), and is 8.2 Å thick, with its lowest 56% of atoms held and Si outermost. In rev-vdW-DF2 it had the lowest surface energy of 38 endings of 9 low-index faces that aren't polar, each in its smallest cell, at chemical potentials midway between those of the film's equilibria with its two neighbouring solids. In rev-vdW-DF2's tests of this slab with Cl, CO and an adatom, a finer k-mesh than the energies' moved an energy of adsorption by up to 0.005 eV (0.3%), a wider cell (where the site was the same) by 0.006 eV (0.4%), and more held layers by 0.03 eV (1.6%), where the percentages are of those energies' mean size.", "method": "Plane-wave PAW DFT in our DFT code. rev-vdW-DF2 made the structures and vibrations, from starts that learned potentials proposed, and r²SCAN+rVV10, optB88-vdW and RPBE are single points on those structures. optB88-vdW is close kin to rev-vdW-DF2, so their agreement shows little, and RPBE has no dispersion, so it binds large fragments too weakly. A star marks what is adsorbed. Each fragment is alone in its cell on a clean face, where a film that grows is crowded and rough. Energies are electronic, with no zero-point energy unless they say so. The slab is Ti32Si32, with its lowest 36 atoms held, in a cell of 0.97 nm² by 25 Å, with a dipole correction. Its k-mesh is 2×2 shifted for structures and 3×3 shifted for energies, which are extrapolated from a Gaussian smearing of 0.2 eV. Each energy had a search for lower electronic states. rev-vdW-DF2's also tested for a magnet, and the other methods have spin only where it found one. Wavenumbers are with the slab held still, so by the reduced mass the stretch of a bond to one of its atoms is too low, by up to about half where that atom is much the lighter. Reactants and products are each at their lowest found, and apart, from runs that aren't among those timed here. Atoms count as bonded within 1.22 times the sum of their covalent radii plus 0.1 Å, and hollows of different stacking aren't told apart.", "search": "The learned potential PET-MAD began 18 scans and 40 guesses with the bonds half made, and refined the lowest, which it also tried at 24 other places. Another learned potential climbed from 32 copies of the lowest tops. DFT tried 4 of the lowest paths, and a lower one may exist. Moves between sites and conformers are taken to be faster than the step. One calculator jumped between all these structures, which is the likely cause of any warning on its trajectory's energy.", "known_errors": ["Against 15 barriers of small molecules on Ru, Rh, Ir and NiAl, derived from measurements (three are those of functionals that match molecular beams, one of them RPBE), the mean absolute error was 0.41 eV (46% of the mean size) in rev-vdW-DF2, 0.50 (55%) in r²SCAN+rVV10, 0.35 (39%) in optB88-vdW and 0.16 (18%) in RPBE. On average rev-vdW-DF2 put the 7 from the gas 0.56 eV (77%) too low, the 5 splittings on the surface 0.29 eV (31%) too low and the 3 recombinations 0.28 eV (22%) too high. In rev-vdW-DF2, 29 differences between them of over 0.2 eV (0.87 on average) were 58% off, and 86% had the right sign. So rev-vdW-DF2 missed our pass mark (0.2 eV and 25%, with differences under 50% off and 85% right in sign). RPBE met it. Trends between faces are barely tested. No measured case had a halogen, a precursor or a large ligand, or was on Mo or a silicide.", "A random 162 steps were searched again on PET-MAD alone, about three times as hard and from another seed. In rev-vdW-DF2 its top was over 0.1 eV lower (about 14% of a typical barrier) in 24, and that much higher in 11. Only 10 of the lower ones were converged saddles that lead to the products, and those were at most 0.5 eV lower.", "As a test of the program alone, VASP made r²SCAN+rVV10 single points on the same structures for 1099 steps of smaller fragments without spin. Its barriers differed from our DFT code's by a mean 0.004 eV (0.6% of their mean size), and by at most 0.03."], "outcome": "The top is a saddle that was converged on DFT's forces, with a negative curvature along its mode. DFT relaxations from its two sides gave the structures before and after it. Those could stop at 0.05 eV/Å, so either may be a shelf and no true minimum.", "top_above_the_reactants_eV": {"rev-vdW-DF2": 0.61, "r²SCAN+rVV10": 0.68, "optB88-vdW": 0.64, "RPBE": 0.65, "range": "0.07 eV, 11% of their mean size (0.07 eV without RPBE)"}, "reaction_energy_eV": {"rev-vdW-DF2": 0.32, "r²SCAN+rVV10": 0.39, "optB88-vdW": 0.32, "RPBE": 0.4, "range": "0.08 eV, 22% of their mean size (0.07 eV without RPBE)", "signs": "agree"}, "rates": {"about": "By transition-state theory, at kT/h over the highest in free energy of the top and the two sides, with no tunnelling, diffusion or count of equivalent paths. Where two fragments meet, a constant is per site, and is to be multiplied by both coverages. The adsorbate's atoms vibrate harmonically on a rigid slab, with imaginary modes and those under 50 cm⁻¹ raised to that, which understates the entropy of what is loosely bound.", "°C": [200, 300, 400], "forward": {"rev-vdW-DF2_zero_point_change_to_the_top_eV": -0.14, "rev-vdW-DF2_prefactor_over_the_top_at_300_°C_per_s": "6.8e+12", "log10_rate_constant_per_s": {"rev-vdW-DF2": [7.7, 8.7, 9.4], "r²SCAN+rVV10": [7.1, 8.1, 8.9], "optB88-vdW": [7.5, 8.5, 9.2], "RPBE": [7.3, 8.3, 9.1], "range": [0.6, 0.6, 0.5], "range_without_RPBE": [0.6, 0.6, 0.5]}}, "backward": {"rev-vdW-DF2_zero_point_change_to_the_top_eV": -0.02, "rev-vdW-DF2_prefactor_over_the_top_at_300_°C_per_s": "7.1e+12", "log10_rate_constant_per_s": {"rev-vdW-DF2": [9.9, 10.4, 10.8], "r²SCAN+rVV10": [10.0, 10.5, 10.9], "optB88-vdW": [9.7, 10.3, 10.7], "RPBE": [10.3, 10.8, 11.1], "range": [0.6, 0.5, 0.4], "range_without_RPBE": [0.3, 0.2, 0.2]}}}, "in_rev-vdW-DF2": {"apart": {"CH3C*": "C to 1 Si and 2 Ti; C to 1 Ti; H to 1 Ti", "CH2C*": "C to 1 Si and 2 Ti; C to 1 Ti", "H*": "H to 1 Si and 2 Ti"}, "along_the_path": {"before": {"eV_against_the_top_on_the_structures_mesh": -0.61, "parting_C2–H4_Å": 1.16, "bonded": "C to 1 Si and 2 Ti; C to 1 Ti; H to 1 Ti"}, "top": {"eV_against_the_top_on_the_structures_mesh": 0.0, "parting_C2–H4_Å": 1.81, "bonded": "C to 1 Si and 2 Ti; C to 1 Ti; H to 1 Ti"}, "after": {"eV_against_the_top_on_the_structures_mesh": -0.1, "parting_C2–H4_Å": 2.38, "bonded": "C to 1 Si and 2 Ti; C to 1 Ti; H to 1 Si and 1 Ti"}}, "at_the_top": {"bonds_to_the_slab_Å": {"C1–Si(s)": [1.91], "C1–Ti(s)": [2.1, 2.14], "C2–Ti(s)": [2.33], "H4–Ti(s)": [1.81]}, "own_bonds_Å": {"C1–C2": 1.42, "C2–H3": 1.1, "C2–H5": 1.1}, "bader_charge_e": -1.59, "bader_charges_e": {"C1": -1.26, "C2": -0.14, "H3": 0.04, "H4": -0.27, "H5": 0.04}, "work_function_eV": {"clean": 4.59, "with_it": 4.46}, "d_band_centre_of_the_bonded_atoms_when_clean_eV": 1.05, "largest_move_of_a_slab_atom_Å": 0.14, "wavenumbers_cm-1": "802i 190 261 358 419 477 492 843 956 1018 1220 1416 1500 2980 3046", "structure_Å": "C1 0.00 0.00 0.81; C2 -1.00 -0.10 1.81; H3 -1.17 0.71 2.52; H4 -2.69 0.11 1.17; H5 -1.24 -1.09 2.20; Ti(s) 1.07 -0.93 -0.73; Ti(s) -1.76 0.29 -0.36; Si(s) 0.47 1.68 0.03"}}, "run_times": ["a search for a fragment's poses with the learned potential PET-MAD (69 atoms): 136 s on 16 vCPUs (AMD EPYC).", "a search for a step's saddles with the learned potential PET-MAD (69 atoms): 748 s on 16 vCPUs (Intel Xeon).", "rev-vdW-DF2 search for a saddle and its ends in our DFT code, with the learned potential PET-MAD choosing the steps, 2 runs (69 atoms): 181 to 407 s each on 16 vCPUs (AMD EPYC).", "rev-vdW-DF2 relaxation of a slab in our DFT code (64 atoms): 52 s on 16 vCPUs (Intel Xeon).", "rev-vdW-DF2 single point on a slab in our DFT code, with a search for lower electronic states, 3 runs (64 to 69 atoms): 60 to 417 s each on 16 vCPUs (AMD EPYC, Intel Xeon).", "r²SCAN+rVV10 single point on a slab in our DFT code, with a search for lower electronic states, 2 runs (64 to 69 atoms): 214 to 346 s each on 16 vCPUs (Intel Xeon).", "optB88-vdW single point on a slab in our DFT code, with a search for lower electronic states, 2 runs (64 to 69 atoms): 55 to 72 s each on 16 vCPUs (Intel Xeon).", "RPBE single point on a slab in our DFT code, with a search for lower electronic states, 2 runs (64 to 69 atoms): 32 to 60 s each on 16 vCPUs (Intel Xeon).", "searches for saddles and their ends with a learned potential, and not DFT (69 atoms): 17 s on one shared H100.", "rev-vdW-DF2 force constants of an adsorbate by finite differences in our DFT code (69 atoms): 389 s on 16 vCPUs (AMD EPYC)."]}